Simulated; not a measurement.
{"series": "infrared bands: dissociative adsorption, as the reaction changes (crystal: Ge; face: (001)-2×1; cover of the other sites: H; at the two atoms of one dimer (bare Ge and bare Ge))", "what_changes": "the reaction", "about": "These values are gathered from the members' own records, and the series may have further members that aren't given here. A pair of members is compared in the methods that have both. The methods disagree on it if two put it in opposite orders, each by more than any stated margin, and it's otherwise too close to tell if one is within that margin. Signs are counted likewise. A percentage is null where the mean size is within the margin. Agreement between methods doesn't show that they're right.", "quantities": [{"quantity": "the harmonic wavenumber of the mean M–H stretch of MH₃, after the step, in cm⁻¹", "methods_and_checks": ["Plane-wave PAW DFT on slabs in VASP 6.6.1, with each method's force constants at its own minimum, for the atoms around the named group alone. In the quantity's name, M stands for an added group's central atom, A for one of the face's own atoms other than C, N, O or a chalcogen, and Hal for a halogen. A mean is over r²SCAN+rVV10's modes of that motion, by our code's assignment, whatever their phase or intensity, so neither it nor a highest mode need be where a member's band peaks. The other methods' modes are matched to those. Anharmonicity, which these values lack, lowers a stretch of H by about 4%, or more if it's hydrogen-bonded. Against 31 measured bands of groups on semiconductors, r²SCAN+rVV10's wavenumbers (with anharmonicity for stretches of H, and otherwise harmonic) are a median 0.6% off, or 12 cm⁻¹, with 12 too high. 30 are within 6%, and the worst is 7% off. Of 23 differences of 20 cm⁻¹ or more between like bands, 23 have the right sign, and their median error is 30%. That passed our marks, which were a median of 2.5%, nine in ten within 6%, four signs in five, and differences to 50%."], "members": [{"member": "Ge₂H₆(g) → GeH₃* + GeH₃*", "note": "Here it's the mean Ge–H stretch of GeH₃ on Ge.", "r²SCAN+rVV10": 2132.0, "rev-vdW-DF2": 2055.0, "PBEsol": 2073.0}, {"member": "Si₂H₆(g) → SiH₃* + SiH₃*", "note": "Here it's the mean Si–H stretch of SiH₃ on Ge.", "r²SCAN+rVV10": 2208.0, "rev-vdW-DF2": 2141.0, "PBEsol": 2142.0}], "agreement": {"margin": 10.0, "all methods": {"on_each_member's_sign": {"agree": 2, "disagree": 0}, "on_each_pair's_order": {"agree": 1, "disagree": 0}}, "rev-vdW-DF2 against r²SCAN+rVV10": {"on_each_member's_sign": {"agree": 2, "disagree": 0}, "on_each_pair's_order": {"agree": 1, "disagree": 0}, "mean_difference": -72.0, "mean_absolute_difference_as_percent_of_the_mean_size": 3.3, "mean_absolute_difference_in_changes_between_members_as_percent_of_their_mean_size": 13.2}, "PBEsol against r²SCAN+rVV10": {"on_each_member's_sign": {"agree": 2, "disagree": 0}, "on_each_pair's_order": {"agree": 1, "disagree": 0}, "mean_difference": -62.5, "mean_absolute_difference_as_percent_of_the_mean_size": 2.9, "mean_absolute_difference_in_changes_between_members_as_percent_of_their_mean_size": 9.2}}}, {"quantity": "the harmonic wavenumber of the mean umbrella of MH₃, after the step, in cm⁻¹", "methods_and_checks": ["Plane-wave PAW DFT on slabs in VASP 6.6.1, with each method's force constants at its own minimum, for the atoms around the named group alone. In the quantity's name, M stands for an added group's central atom, A for one of the face's own atoms other than C, N, O or a chalcogen, and Hal for a halogen. A mean is over r²SCAN+rVV10's modes of that motion, by our code's assignment, whatever their phase or intensity, so neither it nor a highest mode need be where a member's band peaks. The other methods' modes are matched to those. Anharmonicity, which these values lack, lowers a stretch of H by about 4%, or more if it's hydrogen-bonded. Against 31 measured bands of groups on semiconductors, r²SCAN+rVV10's wavenumbers (with anharmonicity for stretches of H, and otherwise harmonic) are a median 0.6% off, or 12 cm⁻¹, with 12 too high. 30 are within 6%, and the worst is 7% off. Of 23 differences of 20 cm⁻¹ or more between like bands, 23 have the right sign, and their median error is 30%. That passed our marks, which were a median of 2.5%, nine in ten within 6%, four signs in five, and differences to 50%."], "members": [{"member": "Ge₂H₆(g) → GeH₃* + GeH₃*", "note": "Here it's the mean umbrella of GeH₃ on Ge.", "r²SCAN+rVV10": 764.0, "rev-vdW-DF2": 735.0, "PBEsol": 727.0}, {"member": "Si₂H₆(g) → SiH₃* + SiH₃*", "note": "Here it's the mean umbrella of SiH₃ on Ge.", "r²SCAN+rVV10": 850.0, "rev-vdW-DF2": 819.0, "PBEsol": 797.0}], "agreement": {"margin": 10.0, "all methods": {"on_each_member's_sign": {"agree": 2, "disagree": 0}, "on_each_pair's_order": {"agree": 1, "disagree": 0}}, "rev-vdW-DF2 against r²SCAN+rVV10": {"on_each_member's_sign": {"agree": 2, "disagree": 0}, "on_each_pair's_order": {"agree": 1, "disagree": 0}, "mean_difference": -30.0, "mean_absolute_difference_as_percent_of_the_mean_size": 3.7, "mean_absolute_difference_in_changes_between_members_as_percent_of_their_mean_size": 2.3}, "PBEsol against r²SCAN+rVV10": {"on_each_member's_sign": {"agree": 2, "disagree": 0}, "on_each_pair's_order": {"agree": 1, "disagree": 0}, "mean_difference": -45.0, "mean_absolute_difference_as_percent_of_the_mean_size": 5.6, "mean_absolute_difference_in_changes_between_members_as_percent_of_their_mean_size": 18.6}}}]}